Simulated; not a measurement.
{"formula": "Ca2PI", "space_group": "R-3m", "property": "phonon spectrum", "method": {"name": "harmonic phonons by finite displacements in r²SCAN+rVV10", "program": "The DFT code for the forces and phonopy 4.13 for the interpolation, with our own scripts for the force constants and sums", "known_error": "In our tests of r²SCAN on insulators without moments, the highest optical frequency at Γ, without any longitudinal shift, was typically 1.3% from the measured one (91 crystals) and the entropy at 298 K 1.2% (62), with nine in ten within about 6 and 4%, but one soft polar mode was 30% too low."}, "notes": ["The force constants are from frozen waves at 8 distinct wavevectors, on a superlattice that is at least 17 Å across.", "The LO–TO splitting is from Born charges and ε∞ found by perturbation theory with r²SCAN.", "The optical frequencies at Γ are without the shift of the longitudinal modes.", "The sums over the modes are given whether or not the crystal survives to each temperature, and leave out anharmonicity and thermal expansion.", "An instability between the calculated wavevectors could be missed, as could a weak one to a uniform strain.", "The Debye temperature is that of a Debye spectrum with the same mean frequency, and can lie far from the usual one, which rests on the sound waves.", "The dispersion's lines are in the reciprocal axes of the conventional cell, and run from Γ up to the wave that doubles the primitive cell. A point with * is interpolated, which is least sure for the lowest branches, and can make a real mode imaginary. At ζ = 0 the longitudinal modes have their shift for that direction.", "Wavevectors q are in the reciprocal axes of the conventional cell.", "The values leave out spin–orbit coupling.", "The remaining notes are on the crystal's structure and ground state.", "The gap in r²SCAN+rVV10 is typically 20 to 30% too narrow, by our tests."], "caution": "The crystal's structure or ground state is in some doubt; see the notes after the results.", "structure": {"cell": {"a": 4.28, "c": 22.096}, "sites": [["Ca", "6c", 0, 0, 0.2697], ["P", "3a", 0, 0, 0], ["I", "3b", 0, 0, 0.5]], "relaxed_in": "r²SCAN+rVV10", "starting_structure": "a measured one from the Crystallography Open Database"}, "values": {"has_imaginary_modes": false, "highest_frequency_cm-1": 339, "optical_frequencies_at_gamma_cm-1": [73, 73, 111, 166, 166, 246, 258, 260, 260], "highest_longitudinal_frequency_at_gamma_cm-1": 339, "frequencies_at_zone_boundary_cm-1": {"q = (0, 0, 3/2)": [48, 48, 56, 56, 78, 99, 166, 166, 245, 261, 261, 312], "q = (0, 1/2, 1)": [60, 70, 77, 115, 120, 155, 159, 169, 234, 248, 261, 294], "q = (1/2, 0, 1/2)": [61, 76, 82, 122, 134, 154, 157, 173, 224, 236, 261, 298]}, "dispersion_cm-1": {"(ζ, 0, 0)": {"ζ = 0": [0, 0, 0, 73, 81, 111, 166, 166, 246, 258, 260, 339], "ζ = 3/8*": [59, 73, 79, 112, 114, 158, 158, 176, 220, 240, 262, 309], "ζ = 3/4": [51, 52, 73, 94, 103, 127, 162, 192, 216, 259, 261, 302], "ζ = 9/8*": [45, 48, 66, 70, 91, 103, 163, 175, 229, 261, 273, 309], "ζ = 3/2": [60, 70, 77, 115, 120, 155, 159, 169, 234, 248, 261, 294]}, "(ζ, ζ, 0)": {"ζ = 0": [0, 0, 0, 73, 81, 111, 166, 166, 246, 258, 260, 339], "ζ = 1/6*": [54, 63, 72, 102, 110, 141, 171, 174, 213, 245, 266, 317], "ζ = 1/4": [67, 74, 77, 111, 141, 156, 165, 176, 218, 234, 272, 295], "ζ = 1/3*": [74, 75, 76, 117, 157, 158, 163, 180, 212, 230, 282, 282], "ζ = 1/2": [60, 70, 77, 115, 120, 155, 159, 169, 234, 248, 261, 294]}, "(0, 0, ζ)": {"ζ = 0": [0, 0, 0, 73, 73, 127, 166, 166, 246, 260, 260, 311], "ζ = 3/8*": [15, 15, 25, 72, 72, 124, 166, 166, 246, 260, 260, 311], "ζ = 3/4*": [28, 28, 48, 68, 68, 117, 166, 166, 245, 261, 261, 311], "ζ = 9/8*": [41, 41, 62, 62, 68, 107, 166, 166, 245, 261, 261, 312], "ζ = 3/2": [48, 48, 56, 56, 78, 99, 166, 166, 245, 261, 261, 312]}}, "density_of_states": {"bin_width_cm-1": 20, "percent_of_modes": [0, 1, 6, 19, 3, 10, 4, 9, 12, 3, 5, 8, 3, 9, 4, 3, 1]}, "mean_frequency_cm-1": 161, "mean_frequency_by_element_cm-1": {"Ca": 171, "P": 234, "I": 70}, "debye_temperature_of_the_mean_frequency_K": 310, "widest_gap_cm-1": 18, "branch_groups": [{"branches": 8, "range_cm-1": [0, 193], "kinetic_energy_percent": {"Ca": 54, "I": 37}}, {"branches": 4, "range_cm-1": [211, 339], "kinetic_energy_percent": {"P": 57, "Ca": 43}}], "zero_point_energy_meV_per_atom": 30.0, "vibrational_free_energy_meV_per_atom": {"50 K": 29, "100 K": 25, "200 K": 4, "298 K": -28, "600 K": -168, "1000 K": -414}, "vibrational_entropy_J_per_K_mol_atoms": {"50 K": 4.5, "100 K": 13.0, "200 K": 26.4, "298 K": 35.5, "600 K": 52.4, "1000 K": 65.0}, "isochoric_heat_capacity_J_per_K_mol_atoms": {"50 K": 8.3, "100 K": 16.2, "200 K": 21.9, "298 K": 23.5, "600 K": 24.6, "1000 K": 24.8}, "isochoric_specific_heat_at_298_K_J_per_g_K": 0.394, "mean_on_site_force_constant_N_per_m": {"Ca": 76, "P": 109, "I": 39}, "rms_displacement_along_one_axis_at_298_K_Å": {"Ca": 0.103, "P": 0.097, "I": 0.119}, "rms_displacement_along_one_axis_at_0_K_Å": {"Ca": 0.053, "P": 0.053, "I": 0.045}, "rms_displacement_by_axis_at_298_K_Å": {"Ca": {"c": 0.105, "perpendicular to c": 0.102}, "P": {"c": 0.11, "perpendicular to c": 0.09}, "I": {"c": 0.112, "perpendicular to c": 0.122}}}, "ground_state": {"method": "r²SCAN+rVV10", "program": "dft", "energy_above_hull_meV_per_atom": 0, "magnetic_order": "none"}, "notes_on_the_results": {"notes": ["The zone's boundary is listed only where a wave doubles the cell. The softest mode there has 99% of its kinetic energy on I, and moves the atoms mostly perpendicular to c. I moves furthest.", "The remaining notes are on the crystal's structure and ground state.", "Learned potentials relaxed some other structures of this formula and put them higher, and DFT didn't calculate them, so one may still be lower."]}, "run_times": {"this_property": ["r²SCAN+rVV10 single point, 7 runs (4 atoms, 256 k-points): 8 to 18 s each on 4 vCPUs (AMD EPYC), summing to 1.9 min.", "r²SCAN+rVV10 single point, 27 runs: from 8 s (8 atoms, 128 k-points) to 34 s (16 atoms, 64 k-points) on 16 vCPUs (AMD EPYC), summing to 7.7 min.", "r²SCAN DFPT permittivity and Born charges with their ground state (4 atoms, 196 k-points, further k-points of its own for the field's response): 21 s on 4 vCPUs (AMD EPYC).", "phonopy, phonon spectrum and thermal properties from given force constants (4 atoms): 2 s on 4 vCPUs (Intel Xeon).", "phonopy, phonon density of states from given force constants (4 atoms): 3 s on 4 vCPUs (Intel Xeon).", "phonopy, phonon dispersion from given force constants (4 atoms): 2 s on 4 vCPUs (Intel Xeon).", "Together these used 2.2 vCPU-hours."]}}